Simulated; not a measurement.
{"material": "amorphous Al₃₉Y₂₆Si₁₈Ba₁₇ oxynitride with 41% N", "family": "silicate glasses and oxynitrides", "design": {"base": "Al", "second": "Si", "second_percent": 18, "third": "Y", "third_percent": 26, "fourth": "Ba", "fourth_percent": 17, "nitrogen": 41}, "nominal_atomic_percent": {"Al": 17.34, "Ba": 7.56, "N": 22.77, "O": 32.77, "Si": 8.0, "Y": 11.56}, "method": "One cell of this glass, which learned potentials quenched from the melt and DFT then relaxed. One cell's values scatter about the glass's. Springs kept the hot anions from pairing. So fast a quench leaves more disorder than a real glass has, and the composition may really crystallise or unmix. VASP then calculated the cells in r²SCAN+rVV10 at one k-point, without spin. A cell counts as relaxed if no force is over 0.15 eV/Å. A learned potential proposes how the ions follow a strain or a field, and directions in which it slides are pinned. That can leave one cell's modulus a fifth too high. The moduli are Voigt's averages, an upper bound. Neighbours are counted within 1.32 times the cation's usual distance to its three nearest anions, and their means are over the cations. The mean bond length averages each kind of bond's median. The formation energy is from the elements' crystals and molecules, whose runs had their own cutoff and k-meshes, with no correction. The electrons' responses are plain r²SCAN's. The spectrum is of independent electrons on a finer mesh, with the empty bands raised by HSE06's shift. Tauc's line is fitted where α is 30,000 to 200,000 per cm, and no gap is given where it ends well below the cells' lowest transitions. The index is at 633 nm, from ε∞ in a finite field, with that spectrum's dispersion.", "check_against_measurements": {"summary": "Against measurements on dense films and bulk glasses of oxides and oxynitrides, this method's mean error, and its root-mean-square error in a change, were: density 1% low and 5% (45 cases); Young's modulus 18% low and 21% (29 cases); index 1% high and 3% (34 cases); dielectric constant κ 3% low and 37% (76 cases); Tauc gap 13% low and 23% (31 cases, and 1 with no value). Over amorphous materials of all sorts, they were 1% high and 2% for 50 bond lengths, and 1% high and 13% for 53 coordination numbers. No formation energy or thermal conductivity was compared.", "properties": {"density": {"bar": "met", "least_change_taken_as_resolved": "12%"}, "Young's modulus": {"bar": "missed, with an error in a change of 21% (23% among films), against a bar of 11% and 64% for predicting no change", "least_change_taken_as_resolved": "26%"}, "refractive index": {"bar": "missed, with an error in a change of 4.1% among films, against a bar of 3.5% and 19% for predicting no change", "least_change_taken_as_resolved": "7%"}, "dielectric constant κ": {"bar": "missed, with an error in a change of 37% (45% among films), against a bar of 15% and 90% for predicting no change", "least_change_taken_as_resolved": "45%"}, "Tauc gap": {"bar": "missed, with an error in a change of 23%, against a bar of 9% and 39% for predicting no change", "least_change_taken_as_resolved": "26%"}, "mean bond length": {"bar": "missed, with an error in a change of 2.7% among films, against a bar of 2% and 22% for predicting no change", "least_change_taken_as_resolved": "4%"}, "mean coordination number": {"bar": "missed, with an error in a change of 13% (15% among films), against a bar of 10% and 69% for predicting no change", "least_change_taken_as_resolved": "17%"}}}, "atoms_in_the_cell": {"Al": 17, "Ba": 7, "N": 22, "O": 32, "Si": 8, "Y": 11}, "density_g_per_cm3": 4.181, "youngs_modulus_gpa": 100.419, "mean_coordination": 5.0, "mean_bond_length_angstrom": 2.193, "formation_energy_ev_per_atom": -2.512, "static_dielectric_constant": 12.453, "refractive_index": 1.964, "tauc_gap_ev": 3.9, "bulk_modulus_gpa": 84.225, "shear_modulus_gpa": 38.585, "electronic_dielectric_constant": 3.725, "hse06_gap_between_levels_at_gamma_ev": 3.322, "failures": [], "structure_from_the_learned_potential": {"cubic_cell_side_angstrom": 11.123, "positions_angstrom": {"Al": [[8.008, 4.545, 6.896], [0.789, 10.366, 10.154], [5.244, 9.2, 10.937], [7.254, 6.934, 5.497], [3.283, 2.14, 2.019], [3.58, 10.24, 1.928], [0.386, 6.268, 2.025], [3.773, 3.868, 10.638], [1.942, 8.555, 3.859], [1.811, 1.908, 9.304], [0.531, 8.264, 0.359], [8.457, 2.545, 1.796], [5.936, 0.833, 2.915], [3.129, 5.302, 6.879], [10.109, 2.457, 10.944], [6.53, 1.125, 10.666], [1.345, 3.479, 1.137]], "Ba": [[8.794, 10.095, 0.65], [0.925, 3.568, 4.435], [8.491, 6.28, 0.29], [6.967, 9.64, 7.785], [0.369, 6.515, 5.986], [5.297, 3.867, 4.558], [5.71, 6.234, 8.837]], "N": [[10.313, 7.657, 1.547], [8.576, 3.215, 3.491], [1.868, 6.829, 3.034], [2.965, 5.153, 5.064], [8.651, 3.61, 0.244], [3.583, 2.325, 9.725], [2.28, 0.14, 9.651], [8.995, 0.327, 7.143], [5.172, 10.322, 2.913], [7.536, 8.047, 4.165], [9.604, 4.006, 6.011], [6.413, 2.729, 9.792], [1.071, 2.083, 7.671], [2.326, 10.204, 3.275], [3.6, 7.991, 4.646], [3.144, 7.177, 7.378], [9.378, 2.354, 9.22], [3.298, 0.668, 1.023], [3.164, 3.826, 1.232], [1.168, 8.616, 9.738], [3.649, 5.576, 10.156], [5.187, 11.041, 10.352]], "O": [[7.494, 5.21, 5.068], [4.909, 8.553, 9.36], [9.888, 5.832, 3.92], [6.973, 3.076, 6.681], [4.554, 4.392, 7.315], [1.752, 10.545, 6.866], [3.903, 8.713, 0.975], [0.927, 1.059, 5.147], [7.006, 1.339, 1.452], [9.892, 10.542, 3.92], [6.599, 8.429, 0.718], [0.419, 10.053, 0.777], [9.869, 1.459, 1.274], [4.579, 6.187, 2.978], [4.474, 1.882, 3.25], [1.484, 2.199, 2.406], [4.494, 9.514, 6.615], [7.868, 0.238, 9.748], [6.54, 0.984, 4.572], [0.737, 2.818, 10.637], [0.433, 8.618, 4.769], [9.909, 8.419, 7.096], [8.211, 6.501, 7.021], [8.102, 4.616, 8.734], [0.201, 4.548, 1.84], [1.59, 4.872, 7.68], [10.408, 11.058, 9.583], [1.29, 6.603, 0.411], [8.411, 7.841, 9.303], [3.449, 1.39, 6.315], [5.688, 7.182, 6.292], [10.472, 6.185, 8.512]], "Si": [[7.994, 3.324, 9.772], [3.253, 6.394, 3.995], [9.197, 0.703, 8.766], [8.961, 4.564, 4.434], [3.663, 0.721, 10.529], [9.313, 7.278, 8.096], [1.826, 1.065, 6.562], [4.198, 7.916, 6.239]], "Y": [[3.375, 6.371, 1.074], [10.766, 3.768, 7.94], [8.294, 1.736, 5.451], [1.726, 6.456, 9.268], [5.798, 8.241, 2.85], [3.971, 10.818, 4.803], [9.622, 8.295, 3.619], [5.085, 2.482, 7.894], [3.008, 9.412, 8.449], [0.482, 0.242, 2.737], [10.731, 10.294, 6.1]]}}, "structure_relaxed_by_dft": {"cubic_cell_side_angstrom": 11.1, "positions_angstrom": {"Al": [[7.994, 4.524, 6.886], [0.778, 10.335, 10.121], [5.229, 9.177, 10.901], [7.245, 6.918, 5.474], [3.281, 2.139, 2.024], [3.579, 10.227, 1.918], [0.377, 6.247, 2.017], [3.835, 3.847, 10.607], [1.938, 8.543, 3.839], [1.797, 1.905, 9.281], [0.526, 8.237, 0.344], [8.434, 2.549, 1.797], [5.917, 0.833, 2.923], [3.134, 5.271, 6.87], [10.079, 2.473, 10.929], [6.499, 1.125, 10.659], [1.359, 3.476, 1.119]], "Ba": [[8.787, 10.068, 0.666], [0.913, 3.577, 4.413], [8.415, 6.294, 0.317], [6.924, 9.648, 7.791], [0.398, 6.525, 5.988], [5.304, 3.841, 4.57], [5.723, 6.221, 8.799]], "N": [[10.29, 7.642, 1.54], [8.564, 3.211, 3.488], [1.854, 6.812, 3.032], [2.969, 5.132, 5.059], [8.62, 3.617, 0.254], [3.568, 2.32, 9.684], [2.265, 0.136, 9.636], [8.954, 0.326, 7.141], [5.162, 10.298, 2.912], [7.533, 8.015, 4.118], [9.594, 3.996, 6.001], [6.371, 2.739, 9.804], [1.035, 2.054, 7.652], [2.316, 10.187, 3.243], [3.586, 7.973, 4.635], [3.147, 7.145, 7.357], [9.339, 2.356, 9.214], [3.342, 0.681, 1.015], [3.182, 3.811, 1.213], [1.157, 8.583, 9.698], [3.679, 5.562, 10.133], [5.172, 11.01, 10.274]], "O": [[7.488, 5.195, 5.058], [4.909, 8.517, 9.332], [9.889, 5.824, 3.929], [6.97, 3.052, 6.677], [4.556, 4.361, 7.302], [1.76, 10.517, 6.837], [3.888, 8.706, 0.958], [0.947, 1.07, 5.118], [6.972, 1.345, 1.458], [9.846, 10.559, 3.928], [6.581, 8.415, 0.716], [0.418, 10.021, 0.77], [9.847, 1.464, 1.277], [4.575, 6.16, 2.965], [4.439, 1.857, 3.283], [1.489, 2.199, 2.395], [4.483, 9.501, 6.609], [7.842, 0.243, 9.751], [6.517, 0.989, 4.577], [0.732, 2.822, 10.607], [0.437, 8.626, 4.758], [9.866, 8.401, 7.058], [8.184, 6.483, 7.002], [8.078, 4.61, 8.717], [0.204, 4.529, 1.83], [1.594, 4.849, 7.665], [10.38, 11.039, 9.571], [1.281, 6.58, 0.404], [8.378, 7.834, 9.286], [3.457, 1.393, 6.335], [5.683, 7.17, 6.26], [10.444, 6.173, 8.484]], "Si": [[7.956, 3.329, 9.77], [3.243, 6.373, 3.984], [9.166, 0.708, 8.764], [8.952, 4.553, 4.431], [3.657, 0.725, 10.488], [9.278, 7.264, 8.075], [1.822, 1.066, 6.549], [4.193, 7.899, 6.223]], "Y": [[3.368, 6.358, 1.062], [10.739, 3.759, 7.935], [8.298, 1.706, 5.425], [1.737, 6.429, 9.251], [5.768, 8.217, 2.847], [3.946, 10.81, 4.793], [9.618, 8.287, 3.62], [5.083, 2.44, 7.864], [3.008, 9.389, 8.438], [0.476, 0.256, 2.732], [10.705, 10.283, 6.097]]}}, "run_times": ["melt and quench on the learned potential PET-MAD-S 1.6 (with VASP's single points, to correct its pressure), 6 runs (97 to 101 atoms): 7,161 to 7,559 s each on 4 vCPUs (AMD EPYC).", "r²SCAN+rVV10 relaxation in VASP, 6 runs (97 to 101 atoms): 418 to 1,149 s each on 16 vCPUs (AMD EPYC, Intel Xeon).", "r²SCAN response to a field in VASP, 4 runs (97 to 101 atoms): 863 to 2,120 s each on 16 vCPUs (AMD EPYC, Intel Xeon).", "r²SCAN+rVV10 force constants in VASP, 4 runs (97 to 101 atoms): 464 to 903 s each on 16 vCPUs (AMD EPYC, Intel Xeon).", "r²SCAN+rVV10 elastic constants in VASP, 6 runs (97 to 101 atoms): 671 to 1,448 s each on 16 vCPUs (AMD EPYC, Intel Xeon).", "HSE06 levels in VASP, 4 runs (97 to 101 atoms): 182 to 293 s each on 16 vCPUs (AMD EPYC, Intel Xeon).", "r²SCAN optical spectrum in VASP, 4 runs (97 to 101 atoms): 459 to 788 s each on 16 vCPUs (AMD EPYC, Intel Xeon)."]}